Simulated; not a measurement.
{"formula": "Sn(PO4)(OH)", "space_group": "P-1", "property": "refractive index and optical absorption", "method": {"name": "r²SCAN by independent particles, moved to HSE06's gap, without excitons, local fields, phonons or spin–orbit coupling", "program": "dft", "known_error": "In our tests on 54 crystals with direct gaps over 1.2 eV, it missed the refractive index measured below the gap by 3% on average, while Abbe numbers were about a quarter too high, and absorption near the edge was often only half the measured."}, "notes": ["The remaining notes are on the crystal's structure and ground state.", "The gap in r²SCAN is typically 20 to 30% too narrow, by our tests."], "values": {"refractive_index_at_long_wavelengths": 1.65, "electronic_permittivity": 2.73, "refractive_index_at_589_nm": 1.67, "refractive_index_at_589_nm_by_polarisation": {"at 10° from a": 1.66, "at 41° from c": 1.66, "at 24° from b": 1.69}, "birefringence_at_long_wavelengths": 0.032, "birefringence_at_589_nm": 0.032, "abbe_number": 64, "onset_of_direct_absorption_at_1_per_μm_eV": 6.21, "onset_above_band_gap_eV": 0.94, "onset_of_direct_absorption_at_10_per_μm_eV": 6.84, "direct_absorption_at_589_nm_per_μm": 0, "efficiency_of_an_ideal_solar_cell_0.5_μm_thick_by_direct_absorption_percent": 0.0}, "structure": {"cell": {"a": 5.286, "b": 5.315, "c": 7.49, "alpha": 106.47, "beta": 108.16, "gamma": 98.58}, "sites": [["Sn", "1a", 0, 0, 0], ["Sn", "1h", 0.5, 0.5, 0.5], ["H", "2i", 0.14, 0.5189, 0.1903], ["P", "2i", 0.406, 0.0716, 0.7387], ["O", "2i", 0.1552, 0.3651, 0.237], ["O", "2i", 0.2686, 0.153, 0.8904], ["O", "2i", 0.2741, 0.8266, 0.1503], ["O", "2i", 0.3199, 0.7625, 0.6368], ["O", "2i", 0.3243, 0.2102, 0.5842]], "relaxed_in": "r²SCAN", "starting_structure": "a calculated one from the Materials Project"}, "ground_state": {"method": "r²SCAN", "program": "dft", "energy_above_hull_meV_per_atom": 9, "magnetic_order": "none"}, "notes_on_the_results": {"notes": ["Every transition is moved up by 1.16 eV, which makes the least direct gap 5.27 eV, as in HSE06. That is also its band gap.", "The transition across r²SCAN's least direct gap, at Γ, is forbidden or nearly so: its Kane energy 2|p|²/m is under 0.01 eV. The first transition at that point whose mean Kane energy is 1 eV or more lies 1.45 eV higher.", "Direct absorption that is under 1 per μm, but can still matter in a thick piece, begins at the least direct gap of 5.27 eV.", "Some polarisation reaches 1 per μm at 6.10 eV, and at 6.25 eV all of them do, a spread of 0.14 eV. The first polarisation lies at 26° from a and the last at 25° from b, 87° apart.", "Up to 12 eV, the mean ε₂, smoothed by 0.1 eV, has a peak of 1.6 at 8.0 eV.", "The onsets share the error of HSE06's gap. In our tests on crystals other than halides to which it gave 4 to 6 eV, HSE06 missed 14 measured band gaps by 0.4 eV on average, nearly always too narrow, and 28 edges of absorption by as much, either way.", "The remaining notes are on the crystal's structure and ground state.", "The crystal lies 9 meV per atom above another structure of this formula, one built by analogy with a form of HSiPO₅, in space group P2_1/c."]}, "run_times": {"this_property": ["HSE06 single point with band energies (16 atoms, 45 k-points, bands at 8 k-points): 11 s on 16 vCPUs (AMD EPYC).", "r²SCAN single point with independent-particle optics (16 atoms, 96 k-points, 93 bands, k·p interpolation between the k-points): 81 s on 4 vCPUs (Intel Xeon).", "r²SCAN single point with independent-particle optics (16 atoms, 96 k-points, 1 k-point for the optics, 27 empty bands): 29 s on 4 vCPUs (Intel Xeon).", "Together these used 10 vCPU-minutes."]}}